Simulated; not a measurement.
{"property": "core-level binding energies and their shifts (XPS)", "surface": "hydroxylated monoclinic ZrO₂(001), with 7.5 bridging OH per nm²", "species": "What this step leaves on the surface.", "step": "Later ligand exchange, on hydroxylated monoclinic ZrO₂(001), with 7.5 bridging OH per nm²: first Hf(NEtMe)₄ binds at O–H and loses NEtMe as HNEtMe; and in this step the grafted group loses NEtMe as HNEtMe to another O–H", "equation": "O–H* + O–Hf(NEtMe)₃* → (O)₂Hf(NEtMe)₂* + HNEtMe", "notation": "A star marks what is bound to the surface. The atoms before a grafted atom count the surface's hydrogens that its ligands have taken, and it may be bonded to more. NEtMe is ethylmethylamido.", "molecules": ["Hf(NEtMe)₄, tetrakis(ethylmethylamido)hafnium (TEMAH)", "HNEtMe, ethylmethylamine"], "structure_from": "r²SCAN+rVV10 in our DFT code relaxed it, after a search with a learned potential. In that functional the step's energy is +0.38 eV, where a negative one is downhill. That doesn't show that the step occurs, and the product may have lower forms.", "series": ["Core levels after a step on several surfaces: first Hf(NEtMe)₄ binds at X–H and loses NEtMe as HNEtMe; and in this step the grafted group loses NEtMe as HNEtMe to another X–H, changing the surface", "Core levels after a step on hydroxylated monoclinic ZrO₂(001), with 7.5 bridging OH per nm²: first M(NEtMe)₄ binds at O–H and loses NEtMe as HNEtMe; and in this step the grafted group loses NEtMe as HNEtMe to another O–H, changing the central atom M", "Core levels after a step on hydroxylated monoclinic ZrO₂(001), with 7.5 bridging OH per nm²: first HfL₄ binds at O–H and loses L as HL; and in this step the grafted group loses L as HL to another O–H, changing the ligand L", "Core levels after a step on hydroxylated monoclinic ZrO₂(001), with 7.5 bridging OH per nm²: Hf(NEtMe)₄ loses one NEtMe after another, the first as it arrives from the gas, changing the number of ligands already lost"], "slab": "The slab was cut from the bulk crystal, with 4 trilayers, of which the lowest is held. Water was split on it, at places that were sought with the learned potential PET-MAD and ranked in r²SCAN+rVV10. Its back has the same ending, which is held too. Here its cell has 72 O, 32 Zr, 30 H, Hf, 6 C and 2 N in all, on 1.07 nm², which makes 0.93 of the added species per nm².", "definition": "A binding energy is the energy that takes one electron out of that atom's core shell, with the other electrons relaxed and the nuclei held, as in the main line of an X-ray photoelectron spectrum (XPS). It counts from the clean face's vacuum level, with the substrate's own lines held where they are on the clean face, as spectra are aligned in practice. A measured spectrum counts from the sample's Fermi level, and so lies several eV lower, so it's the distances between the lines here, the substrate's included, that compare with one. A shift is this line less the other, so that a positive one is a higher binding energy. Its initial-state part is the change in the depth of the shell's Kohn–Sham level without a hole, and its final-state part is the rest, which is negative where the hole is better screened. Satellites, multiplets and vibrations are left out.", "method": "Plane-wave PAW DFT in VASP 6.6.1, in r²SCAN, HSE06 and PBEsol, all on that one structure, with a cutoff of 450 eV, real-space projectors, Gaussian smearing of 0.05 eV, the Γ point, and the Coulomb kernel cut off across the vacuum. The PAW files are O, Zr_sv, H, Hf_sv_GW, C and N_GW. Each energy is the difference of two self-consistent total energies, with and without the hole (ΔSCF). The hole is spherical and has no spin, and the rest of the core is frozen. The runs have no spin. The electron leaves the slab. Our own classical correction turns the thin slab, with a hole in every cell, into a thick solid with one hole. It treats the hole as a charge in a layered dielectric (after Komsa and Pasquarello, Phys. Rev. Lett. 110, 095505, 2013), whose permittivity is the slab's own answer to a field in r²SCAN. With a hole the bands' fillings are held, with few or no empty bands, so VASP's warnings of too few bands and of their order are expected. The energy is minimised until a step gains under 3 meV, or for at most 16 steps (twice, if those still gain over 30), in PBEsol from the ground state's orbitals, and then in each other functional from the last one's. That aims at the state which grows out of the ground state, though where the hole pulls an empty level down, electrons can drift into it. Charges are Bader's, from critic2, and count the hole's own. They're only a rough guide to a shift, since a hole makes its atom's basin swell, and the border between two atoms of one element moves easily. So a species' gain of Bader electrons overstates what the hole draws from the slab, most of all where its atom is bonded to the surface. A bond here is a distance within about 0.4 Å of the sum of two covalent radii.", "scale": "The calculation gives only differences, so each functional is made to match one measured line of each element, which no shift depends on: Hf 4f7/2 at 14.2 eV from the Fermi level in hafnium (as given by the X-Ray Data Booklet), with HSE06 made to match r²SCAN on HfCl4 gas instead; N 1s at 405.52 eV in NH3 gas (as given by Jana and Herbert, 2023); C 1s at 290.84 eV in CH4 gas (as given by Wang and Chong, 2025); Zr 3d5/2 at 178.8 eV from the Fermi level in zirconium (as given by the X-Ray Data Booklet), with HSE06 made to match r²SCAN on ZrCl4 gas instead; O 1s at 539.9 eV in H2O gas (as given by Ozaki et al., 2016). ", "known_errors": "Our lab check was on OH, water and small molecules on oxides, half of them on TiO₂. r²SCAN missed 14 measured shifts between two lines of one element in one sample by 0.30 eV on average, or 11% of their mean size (HSE06 by 0.31 eV and PBEsol by 0.29 eV), and by 1.1 at most, and had the right sign in 14 of the 14 of 0.2 eV or more. It missed 4 distances between lines of unlike elements by 0.34 eV on average, or 0.16% (HSE06 by 0.26 eV and PBEsol by 0.53 eV), and by 0.5 at most. That met our own marks. It had no case like this one, with such a species on this sort of substrate, so these values' errors may be larger. A transition metal's own line in a compound is less sure: r²SCAN missed 6 measured shifts of Ti, Cr, Fe and Co between gases by 0.45 eV on average, or 18% (HSE06 by 0.30 eV). The scale of Hf and Zr is set in a metallic crystal, and carries over to other materials less well. On such scales r²SCAN's binding energies of gases were off from measurements by -0.1 to +0.1 eV for Sn, -1.2 to -0.3 eV for Ti, -1.1 to -0.3 eV for Cr, +0.3 to +0.4 eV for Fe and +0.2 to +0.9 eV for Co (at most 0.3%), and no other element was tested. A distance between such a line and another element's has that error too, and shifts between like compounds should be surer. On the molecules by which we chose the PAW files, r²SCAN's shifts differed on average from those of all-electron PySCF, whose whole core relaxes, by 0.04 eV for Hf (2%; 3 molecules; 0.25 eV in the final-state part alone), 0.04 eV for N (1%; 8 molecules; 0.02 eV in the final-state part alone), 0.05 eV for C (1%; 10 molecules; 0.03 eV in the final-state part alone), 0.05 eV for Zr (2%; 4 molecules; 0.05 eV in the final-state part alone) and 0.03 eV for O (2%; 8 molecules; 0.05 eV in the final-state part alone). In tests on a few insulators and semiconductors, a line moved by 0.03 eV on average and 0.16 at most with the holes twice as far apart, at the same coverage (21 holes, in PBEsol); by 0.03 eV on average and 0.10 at most with a thicker slab (9 holes, in PBEsol); by 0.01 eV on average and 0.08 at most with a finer k-mesh (15 holes, in PBEsol); by 0.03 eV on average and 0.13 at most with a cutoff of 600 eV and exact projectors (9 holes, in r²SCAN). Between our thin slabs of one compound, the distance of the substrate's own lines from each other varies by up to about 0.4 eV (0.7 in SrTiO₃). No shift of a surface species from a free molecule was checked against measurements, and such a one also has the error of the face's vacuum level. The lines are for this coverage, and include the field of the species in the other cells. In three PBEsol tests outside metals, a quarter of the coverage moved a line by 0.14 to 0.37 eV, or 14 to 27% of the species' change to the vacuum level. A line also depends on its structure: bonds 0.02 Å shorter moved one molecule's Hf 4f by 0.22 eV.", "substrate": {"about": "Its own lines are of a hole on one atom near the clean slab's middle, which is only 5 Å under its outermost atoms, moved by their initial-state shifts to the mean of that element's atoms there.", "binding_energy_eV": {"Zr 3d5/2": {"r²SCAN": 186.62, "HSE06": 186.68, "PBEsol": 186.25}, "O 1s": {"r²SCAN": 535.02, "HSE06": 535.05, "PBEsol": 535.13}}, "standard_deviation_of_those_atoms'_levels_in_r²SCAN_eV": {"Zr": 0.03, "O": 0.14}, "electronic_permittivity_in_the_slab's_middle_in_r²SCAN": 4.6, "change_of_the_vacuum_level_from_the_clean_face's_in_r²SCAN_eV": -0.51}, "lines": [{"line": "Hf 4f7/2", "atom": "Hf1", "which_is": "Hf in C6H16HfN2, bonded to 2 N, and to 3 O of the surface", "atoms_like_it_with_itself": 1, "bond_lengths_ang": {"N": [2.04, 2.22], "surface O": [1.98, 2.04, 2.04]}, "height_over_the_clean_face's_outermost_heavy_atom_ang": 0.9, "binding_energy_eV": {"r²SCAN": 20.67, "HSE06": 20.68, "PBEsol": 20.35}, "shifts": [{"from": "free Hf(NEtMe)4's Hf bonded to 4 N", "eV": {"r²SCAN": 0.53, "HSE06": 0.56, "PBEsol": 0.49}, "initial-state_part_in_r²SCAN_eV": 1.31, "final-state_part_in_r²SCAN_eV": -0.78}], "in_r²SCAN": {"bader_charge_without_and_with_the_hole_e": [2.46, 2.54], "species'_gain_of_bader_electrons_with_the_hole": 0.48, "correction_for_the_hole's_images_already_included_eV": 3.38}}, {"line": "N 1s", "atom": "N2", "which_is": "N in C6H16HfN2, bonded to 2 C and Hf, and to Zr of the surface", "atoms_like_it_with_itself": 1, "bond_lengths_ang": {"C": [1.46, 1.48], "Hf": [2.22], "surface Zr": [2.43]}, "height_over_the_clean_face's_outermost_heavy_atom_ang": 1.2, "binding_energy_eV": {"r²SCAN": 402.67, "HSE06": 402.8, "PBEsol": 402.81}, "shifts": [{"from": "free Hf(NEtMe)4's N bonded to 2 C and Hf", "eV": {"r²SCAN": -0.08, "HSE06": -0.01, "PBEsol": -0.13}, "initial-state_part_in_r²SCAN_eV": 0.84, "final-state_part_in_r²SCAN_eV": -0.92}], "in_r²SCAN": {"bader_charge_without_and_with_the_hole_e": [-1.29, -1.21], "species'_gain_of_bader_electrons_with_the_hole": 0.24, "correction_for_the_hole's_images_already_included_eV": 3.42}}, {"line": "C 1s", "atom": "C3", "which_is": "C in C6H16HfN2, bonded to 3 H and N", "atoms_like_it_with_itself": 2, "bond_lengths_ang": {"H": [1.1, 1.1, 1.1], "N": [1.45]}, "height_over_the_clean_face's_outermost_heavy_atom_ang": 3.2, "binding_energy_eV": {"r²SCAN": 290.68, "HSE06": 290.74, "PBEsol": 290.63}, "shifts": [{"from": "free Hf(NEtMe)4's C bonded to 3 H and N (the mean of 4 such atoms, at 290.79 eV in r²SCAN, which lie from 290.73 to 290.92)", "eV": {"r²SCAN": -0.1, "HSE06": -0.07, "PBEsol": -0.13}, "initial-state_part_in_r²SCAN_eV": 0.65, "final-state_part_in_r²SCAN_eV": -0.75}], "in_r²SCAN": {"bader_charge_without_and_with_the_hole_e": [0.41, -0.73], "species'_gain_of_bader_electrons_with_the_hole": 0.17, "range_of_the_like_atoms'_initial-state_shifts_from_this_one_eV": [0.0, 0.11], "correction_for_the_hole's_images_already_included_eV": 3.69}}, {"line": "N 1s", "atom": "N4", "which_is": "N in C6H16HfN2, bonded to 2 C and Hf", "atoms_like_it_with_itself": 1, "bond_lengths_ang": {"C": [1.45, 1.45], "Hf": [2.04]}, "height_over_the_clean_face's_outermost_heavy_atom_ang": 2.7, "binding_energy_eV": {"r²SCAN": 402.57, "HSE06": 402.65, "PBEsol": 402.73}, "shifts": [{"from": "free Hf(NEtMe)4's N bonded to 2 C and Hf", "eV": {"r²SCAN": -0.18, "HSE06": -0.17, "PBEsol": -0.21}, "initial-state_part_in_r²SCAN_eV": 0.59, "final-state_part_in_r²SCAN_eV": -0.77}], "in_r²SCAN": {"bader_charge_without_and_with_the_hole_e": [-1.31, -1.21], "species'_gain_of_bader_electrons_with_the_hole": 0.22, "correction_for_the_hole's_images_already_included_eV": 3.61}}, {"line": "C 1s", "atom": "C5", "which_is": "C in C6H16HfN2, bonded to 2 H, N and C", "atoms_like_it_with_itself": 2, "bond_lengths_ang": {"H": [1.09, 1.1], "N": [1.48], "C": [1.53]}, "height_over_the_clean_face's_outermost_heavy_atom_ang": 2.4, "binding_energy_eV": {"r²SCAN": 290.33, "HSE06": 290.41, "PBEsol": 290.31}, "shifts": [{"from": "free Hf(NEtMe)4's C bonded to 2 H, N and C", "eV": {"r²SCAN": -0.49, "HSE06": -0.45, "PBEsol": -0.53}, "initial-state_part_in_r²SCAN_eV": 0.56, "final-state_part_in_r²SCAN_eV": -1.05}], "in_r²SCAN": {"bader_charge_without_and_with_the_hole_e": [0.34, -0.77], "species'_gain_of_bader_electrons_with_the_hole": 0.17, "range_of_the_like_atoms'_initial-state_shifts_from_this_one_eV": [0.0, 0.13], "correction_for_the_hole's_images_already_included_eV": 3.54}}, {"line": "C 1s", "atom": "C6", "which_is": "C in C6H16HfN2, bonded to 3 H and C", "atoms_like_it_with_itself": 1, "bond_lengths_ang": {"H": [1.09, 1.09, 1.09], "C": [1.53]}, "height_over_the_clean_face's_outermost_heavy_atom_ang": 2.7, "binding_energy_eV": {"r²SCAN": 289.39, "HSE06": 289.44, "PBEsol": 289.37}, "shifts": [{"from": "free Hf(NEtMe)4's C bonded to 3 H and C", "eV": {"r²SCAN": -0.72, "HSE06": -0.68, "PBEsol": -0.74}, "initial-state_part_in_r²SCAN_eV": 0.23, "final-state_part_in_r²SCAN_eV": -0.95}], "in_r²SCAN": {"bader_charge_without_and_with_the_hole_e": [0.01, -1.11], "species'_gain_of_bader_electrons_with_the_hole": 0.13, "correction_for_the_hole's_images_already_included_eV": 3.61}}, {"line": "C 1s", "atom": "C7", "which_is": "C in C6H16HfN2, bonded to 3 H and C", "atoms_like_it_with_itself": 1, "bond_lengths_ang": {"H": [1.09, 1.1, 1.1], "C": [1.52]}, "height_over_the_clean_face's_outermost_heavy_atom_ang": 3.0, "binding_energy_eV": {"r²SCAN": 290.11, "HSE06": 290.17, "PBEsol": 290.06}, "shifts": [{"from": "free Hf(NEtMe)4's C bonded to 3 H and C", "eV": {"r²SCAN": 0.01, "HSE06": 0.06, "PBEsol": -0.04}, "initial-state_part_in_r²SCAN_eV": 0.86, "final-state_part_in_r²SCAN_eV": -0.85}], "in_r²SCAN": {"bader_charge_without_and_with_the_hole_e": [-0.04, -1.12], "species'_gain_of_bader_electrons_with_the_hole": 0.13, "correction_for_the_hole's_images_already_included_eV": 3.67}}, {"line": "Zr 3d5/2", "atom": "Zr8", "which_is": "surface Zr bonded to 6 O, and to N of the species", "atoms_like_it_with_itself": 1, "bond_lengths_ang": {"O": [2.0, 2.1, 2.18, 2.19, 2.2, 2.38], "species N": [2.43]}, "height_over_the_clean_face's_outermost_heavy_atom_ang": -1.0, "binding_energy_eV": {"r²SCAN": 186.53, "HSE06": 186.6, "PBEsol": 186.16}, "shifts": [{"from": "the substrate's own line", "eV": {"r²SCAN": -0.09, "HSE06": -0.07, "PBEsol": -0.09}, "initial-state_part_in_r²SCAN_eV": -0.12, "final-state_part_in_r²SCAN_eV": 0.03}], "in_r²SCAN": {"bader_charge_without_and_with_the_hole_e": [2.64, 2.67], "correction_for_the_hole's_images_already_included_eV": 3.16}}, {"line": "O 1s", "atom": "O9", "which_is": "surface O bonded to 2 Zr, and to Hf of the species", "atoms_like_it_with_itself": 2, "bond_lengths_ang": {"Zr": [2.06, 2.16], "species Hf": [2.04]}, "height_over_the_clean_face's_outermost_heavy_atom_ang": -0.1, "binding_energy_eV": {"r²SCAN": 534.82, "HSE06": 534.87, "PBEsol": 534.96}, "shifts": [{"from": "the substrate's own line", "eV": {"r²SCAN": -0.2, "HSE06": -0.17, "PBEsol": -0.18}, "initial-state_part_in_r²SCAN_eV": -0.32, "final-state_part_in_r²SCAN_eV": 0.12}], "in_r²SCAN": {"bader_charge_without_and_with_the_hole_e": [-1.27, -0.79], "range_of_the_like_atoms'_initial-state_shifts_from_this_one_eV": [0.0, 0.08], "correction_for_the_hole's_images_already_included_eV": 3.22}}, {"line": "O 1s", "atom": "O10", "which_is": "surface O bonded to 2 Zr, and to Hf of the species", "atoms_like_it_with_itself": 1, "bond_lengths_ang": {"Zr": [2.15, 2.17], "species Hf": [1.98]}, "height_over_the_clean_face's_outermost_heavy_atom_ang": -0.2, "binding_energy_eV": {"r²SCAN": 535.65, "HSE06": 535.7, "PBEsol": 535.74}, "shifts": [{"from": "the substrate's own line", "eV": {"r²SCAN": 0.62, "HSE06": 0.66, "PBEsol": 0.61}, "initial-state_part_in_r²SCAN_eV": 0.41, "final-state_part_in_r²SCAN_eV": 0.21}], "in_r²SCAN": {"bader_charge_without_and_with_the_hole_e": [-1.3, -0.8], "correction_for_the_hole's_images_already_included_eV": 3.23}}], "agreement_of_the_functionals": {"shifts_whose_sign_they_agree_on": 6, "shifts_whose_sign_they_disagree_on": 0, "other_shifts_within_0.1_eV_of_zero_in_one_or_more": 4, "their_mean_span": "0.06 eV, or 20% of the shifts' mean size"}, "clean_face's_top_atoms'_binding_energies_in_r²SCAN_eV": ["O bonded to H and 2 Zr, 0.0 Å deep: 536.23", "Zr bonded to 6 O, 1.2 Å deep: 186.58", "Zr bonded to 7 O, 1.5 Å deep: 186.75", "O bonded to 2 Zr, 0.3 Å deep: 534.55", "O bonded to 3 Zr, 1.8 Å deep: 534.93", "O bonded to 4 Zr, 2.6 Å deep: 535.42", "O bonded to H and 2 Zr, 0.7 Å deep: 536.41"], "structure": {"about": "In Å, with z along the outward normal. The atoms with lines are numbered, and the rest of the species and the slab's nearest atoms follow.", "cell_ang": [[10.255, 0.0, 0.0], [0.0, 10.464, 0.0], [0.0, 0.0, 26.0]], "atoms": ["Hf1 0.00 0.00 0.00", "N2 -2.01 0.87 0.39", "C3 0.06 -1.78 2.36", "N4 0.54 -0.50 1.90", "C5 -2.64 0.12 1.50", "C6 -4.09 0.48 1.81", "C7 2.24 1.27 2.14", "Zr8 -2.84 0.33 -1.83", "O9 1.37 -1.14 -0.99", "O10 0.93 1.43 -1.02", "C -1.75 2.23 0.86", "H -4.74 0.23 0.98", "H -4.21 1.55 2.04", "H -4.41 -0.08 2.70", "H -2.03 0.28 2.41", "H -2.60 -0.95 1.29", "H -2.65 2.72 1.25", "H -1.33 2.87 0.08", "H -1.04 2.24 1.71", "C 1.56 0.07 2.77", "H 2.78 0.99 1.24", "H 2.96 1.71 2.83", "H 1.51 2.05 1.88", "H 2.32 -0.70 2.99", "H 1.11 0.35 3.74", "H -0.62 -2.23 1.62", "H -0.50 -1.71 3.30", "H 0.88 -2.50 2.50", "H -3.24 3.33 -0.35", "O -4.44 1.35 -1.19", "O -1.15 -1.00 -1.35", "Zr 2.32 0.25 -2.17", "O -1.54 1.82 -2.53", "H -3.28 -1.98 -0.43", "Zr 0.17 -2.33 -2.34", "Zr 0.17 2.94 -2.37", "O -3.85 -1.29 -0.79", "O -3.42 -1.13 -3.36", "H 2.09 3.34 -0.54", "O -1.00 4.56 -1.52", "O -3.87 1.42 -3.68", "H 4.75 0.09 -1.35", "O 1.73 -1.16 -3.51", "O 1.45 3.97 -0.90", "O 1.19 1.39 -3.67", "O -3.71 3.94 -0.93", "O 0.86 -3.85 -1.18", "H -0.37 5.22 -1.15", "O 4.14 -0.61 -1.71", "O -6.81 1.95 -2.60", "Zr -4.98 2.88 -2.36", "Zr -4.93 -2.35 -2.35"]}, "run_times": ["the ground state of a slab in VASP, in PBEsol and then r²SCAN and then HSE06, with its answer to a field (143 atoms): 2,569 s on 16 vCPUs (AMD EPYC).", "a core hole of a slab in VASP, in PBEsol and then r²SCAN and then HSE06, 10 runs (143 atoms): 1,439 to 2,953 s each on 16 vCPUs (AMD EPYC, Intel Xeon)."]}